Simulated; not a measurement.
{"title": "H₂O breaking the Si–Si back bond of (*Si)(*SiH)Si(OH)₂, with NH₃ as the proton's relay, on Si(110), with one H on each top Si atom (after 1 H₂O)", "sort": "cleavage of a back bond", "process": "chemical etching, by neutral molecules or atoms in a vacuum, with no ions, light or solvent", "equation": "(*Si)(*SiH)Si(OH)₂ + H₂O(g) + NH₃(g) → (*SiH)Si(OH)₃ + *SiH + NH₃(g)", "notation": "A star marks an atom that is bound to the rest of the solid, a dot a dangling bond, and (g) one molecule or atom in the gas.", "surface": "Si(110), with one H on each top Si atom. On the reacting Si atom, OH took the place of H. The surface had already been through (*Si)(*SiH)₂Si(OH) + H₂O(g) → (*Si)(*SiH)Si(OH)₂ + *SiH₂. Each earlier step gave the lowest such product that a search found, whatever its barrier.", "molecules": ["H₂O, water", "NH₃, ammonia"], "series": [{"series": "A molecule breaks one of a surface atom's bonds (the etchant: H₂O; the surface: Si(110), with one H on each top Si atom; the site: 1; the bond: to *Si (a back bond); the atom's end groups: (OH)₂; the atom's bonds to the solid: 2; the earlier steps: 1 × H₂O)", "what_changes": "the proton's relay", "here": "NH₃"}, {"series": "A molecule breaks one of a surface atom's bonds (the etchant: H₂O; the proton's relay: NH₃; the surface: Si(110), with one H on each top Si atom; the site: 1; the atom's end groups: (OH)₂; the atom's bonds to the solid: 2; the earlier steps: 1 × H₂O; the kind of bond: one to the solid)", "what_changes": "the bond", "here": "to *Si (a back bond)"}, {"series": "A molecule breaks one of a surface atom's bonds (the etchant: H₂O; the proton's relay: NH₃; the atom's end groups: (OH)₂; the atom's bonds to the solid: 2; the earlier steps: 1 × H₂O; the kind of bond: one to the solid)", "what_changes": "the surface and its site, and where an atom has unlike bonds the one that breaks", "here": "Si(110), with one H on each top Si atom; site 1; (*Si)(*SiH)Si(OH)₂; bond to *Si (a back bond)"}, {"series": "A molecule breaks one of a surface atom's bonds (the etchant: H₂O; the proton's relay: NH₃; the surface: Si(110), with one H on each top Si atom; the site: 1; the atom's end groups at first: (OH); the kind of bond: one to the solid; the earlier steps' gas: H₂O)", "what_changes": "the number of earlier steps on that atom, and where an atom has unlike bonds the one that breaks", "here": "1, (*Si)(*SiH)Si(OH)₂, bond to *Si (a back bond)"}], "method": {"slab": "The slab was cut from the bulk crystal, with 5 atomic layers and an H-capped back. The lowest layer and its H are held. For this record DFT relaxed all but the 24 held atoms of the slab's 88 (Si₆₀H₂₆O₂), in a periodic cell of 11.53 by 10.87 Å at 90° (1.25 nm²) that is 27.5 Å high. The cell's sides and the held atoms' places were set beforehand, with our DFT code, another plane-wave PAW code.", "dft": "Plane-wave PAW DFT in VASP 6.6.1, with a cutoff of 500 eV, a 2×2 mesh of k-points shifted from Γ by 0.5 and 0.5 of a step, Gaussian smearing of 0.01 eV and a dipole correction. Each gas is one molecule in a box, at the same cutoff. The PAW datasets are VASP's H_GW, N_GW_new, O_GW_new and Si, whose projectors are applied in real space on slabs. Structures were converged on r²SCAN+rVV10's own forces, to 0.03 eV/Å unless a doubt says otherwise, by our optimiser, in which a learned potential only chooses the next point. Each energy is then a single point from a fresh start, with its total moment held at a whole number. Where a closed shell on a slab had orbitals that polarise easily, or a narrow gap, a start with opposed moments was tried too, and a triplet if that won, if the gap was narrow or, in r²SCAN+rVV10, if one atom had filled and empty levels close together. A molecule with a small gap was tried at other total moments. Other methods began from r²SCAN+rVV10's moments, and on a slab kept an open shell's total. The lowest state is given, and that search can miss a lower one. The values in HSE06-D3(BJ), rev-vdW-DF2 and RPBE are such single points on r²SCAN+rVV10's structures, and not those methods' own minima or saddles. RPBE has no dispersion term, so can put a state that dispersion binds, as it does a large adsorbed molecule, far too high. Short launches in RPBE start each run, seed its spins, and print the charges of r²SCAN+rVV10's orbitals, which they then hold still. Their energies and forces, of which VASP can warn, aren't used. HSE06's exact exchange is on VASP's coarser grid (PRECFOCK = Fast), which by an estimate puts about 1% of such cases off by 0.02 to 0.05 eV, or over 10% of a small value.", "search": "Paths were searched with the potential PET-MAD (PET-MAD-S 1.6, learned from r²SCAN without spin), with D3(BJ) added. From 1 choice of reacting atoms it relaxed 157 poses with the bonds half made, tried to climb from 7 of them to saddles, and drove the bonds from 16 other starts, and found 4 paths, repeats included. 5 of the lowest paths were then tried in DFT. The record gives one that runs downhill from the gas if there is one, and otherwise the lowest, preferring those without side reactions. Each saddle has a negative curvature in DFT, and was followed down on both sides. A lower path, or another reaction altogether, may exist. Any barrier between the gas and the path's start wasn't searched for in DFT. Beside those counts, a second search from 24 new starts, with another learned potential, offered DFT two further paths. The lowest product was also sought by a second search, from new starts. Adsorbed forms were then sought again, by 236 relaxations on PET-MAD, this time also keeping those in which a proton passes to a base. DFT relaxed none of the new forms.", "clusters": "A value “on a cluster” is the slab's in HSE06-D3(BJ), plus the named method's less HSE06-D3(BJ)'s on H19NO3Si6, which is cut from each structure around the reacting atoms, with H on its 11 cut bonds. A gas is its own cluster. Those runs are PySCF's, all-electron and scalar-relativistic (X2C), with density fitting and no counterpoise correction. The functionals are in x2c-TZVPPall with added diffuse functions, and the VV10 and rVV10 terms are evaluated on densities that were converged without them. CCSD(T) is on restricted Hartree–Fock orbitals in x2c-TZVPPall, with a frozen core, and without the empty natural orbitals that MP2 and HSE06 hardly fill. MP2 adds those orbitals and the step to x2c-QZVPPall with diffuse functions, without extrapolating. Whatever the cluster leaves out, such as most of a molecule's binding by dispersion, stays the hybrid's. As a test of the cut, the change from r²SCAN+rVV10 to HSE06-D3(BJ) in the reaction energy differs by 0.08 eV between cluster and slab, or 5% of that value. In six steps of deposition, ωB97M-V's values on a cluster lay a mean 0.07 eV (6%) from its values on the whole slab in our DFT code, mostly binding more, and 0.19 eV (25%) for one adsorption.", "zero_point_terms": "They are harmonic, from the vibrations of 18 atoms at and around the reacting bonds, with all the others held. DFT's are from central differences of 0.03 Å, which soften the turning of an X–H, so that a free H₂'s or HF's reads up to about 200i cm⁻¹. "}, "known_errors": ["Where 17 saddles from the same search were set against experiments, mostly for small molecules on silicon and metals, r²SCAN+rVV10's energy from the gas was off by 0.38 eV on average (70% of their mean size), and too low in 16. Against seven measured activation energies of eliminations from silanes, halodisilanes and germanes in the gas, r²SCAN+rVV10 with zero-point terms was off by 0.18 eV on average (8%), and missed our mark on the changes between like reactions (0.28 eV off, or about 100% of their mean size). On those molecules ωB97M-V (7%) and CCSD(T) (5%) met our marks. The highest step of one atom's removal didn't predict the measured activation energies of eight whole etches of Si and SiO₂, and missed our mark. Three of those, all by halogens or their atoms, had a stage for which no path to a stable product was found, and the other five were off by 0.8 eV on average (about 80%). These checks, and any counts of repeated searches, are from calculations in our DFT code, another code. The quickest 26 of 28 steps that were searched afresh in both codes had the same sort of outcome, though in one a search found only a part of the path. Their r²SCAN+rVV10 barriers and other energies differed by a mean 0.018 eV (under 2%), and by at most 0.05 eV but for two reaction energies (0.13 and 0.28 eV), whose searches probably found different products. The other 2 weren't compared.", "In a random 44 steps with a whole barrier, a harder search from another seed moved that by a mean 0.04 eV (3%), and lowered no highest saddle by over 0.05 eV, but in two it found only a barrier 0.3 or 0.5 eV (5 or 48%) higher. Of eight with a partial or stray path, it lowered one by 1.05 eV (75% of those barriers' mean). Of 11 with no barrier, it gave a saddle in one. ", "Energies are electronic ones, extrapolated to no smearing, with no zero-point, thermal or entropy terms and no spin–orbit coupling. They hold for this slab and coverage, and the slab's size wasn't varied for this case.", "A lower adsorbed form may still lie nearby. ", "A surface that earlier steps prepared may not be in its lowest form. ", "An earlier step can leave the site far uphill, by up to 4 eV on diamond and SiC and about 1 eV on H-ended (110) faces of Si and Ge. The next step can relieve that strain, which may then be half or more of its reaction energy."], "doubts": ["Some of these results are doubtful; see the notes after them."], "reacting_bonds": {"mechanism_searched": "The reacting Si atom gains OH, and the Si atom from which it parts gains H. The proton goes by way of NH₃, which takes it and gives up one of its own.", "site_and_mechanism": "by a relay", "bonds_to_form": ["Si49–O89", "N92–H90", "Si46–H93"], "bonds_to_break": ["O89–H90", "N92–H93", "Si49–Si46"]}, "outcome": "Two saddles were found on the path.", "values": [{"quantity": "barrier, for a part of the step", "definition": "The energy of saddle 1 less that of the adsorbed complex. It's the path's largest rise from a minimum to a later saddle. The path itself starts 0.13 eV above the latter, and no barrier between those two was calculated.", "eV": {"r²SCAN+rVV10": 0.52, "CCSD(T) on a cluster": 0.63, "HSE06-D3(BJ)": 0.63, "rev-vdW-DF2": 0.54, "RPBE": 0.67, "ωB97M-V on a cluster": 0.53}, "agreement": "The slab's 3 methods with dispersion span 0.11 eV, or 21% of r²SCAN+rVV10's value.", "zero_point_term_to_add_eV": {"r²SCAN+rVV10": -0.01}}, {"quantity": "saddle's energy from the gas, for a part of the step", "definition": "The energy of saddle 1 less that of the reactants apart. It's negative where the saddle lies below the gas's level.", "eV": {"r²SCAN+rVV10": -0.51, "CCSD(T) on a cluster": -0.26, "HSE06-D3(BJ)": -0.37, "rev-vdW-DF2": -0.47, "RPBE": 0.22, "ωB97M-V on a cluster": -0.37}, "agreement": "The slab's 3 methods with dispersion agree on the sign, and span 0.14 eV, or 27% of r²SCAN+rVV10's value. RPBE, without dispersion, has the opposite sign to r²SCAN+rVV10.", "zero_point_term_to_add_eV": {"r²SCAN+rVV10": 0.15}}, {"quantity": "reverse barrier, for a part of the step", "definition": "The energy of saddle 1 less that of the path's end. It's the largest such rise on the way back from the path's end.", "eV": {"r²SCAN+rVV10": 1.21, "CCSD(T) on a cluster": 1.37, "HSE06-D3(BJ)": 1.1, "rev-vdW-DF2": 1.09, "RPBE": 1.4, "ωB97M-V on a cluster": 1.34}, "agreement": "The slab's 3 methods with dispersion span 0.12 eV, or 10% of r²SCAN+rVV10's value.", "zero_point_term_to_add_eV": {"r²SCAN+rVV10": 0.09}}, {"quantity": "adsorption energy", "definition": "The energy of the adsorbed complex less that of the reactants apart. It's negative where the gas binds, before it reacts. Only places near the reacting sites were searched.", "eV": {"r²SCAN+rVV10": -1.03, "CCSD(T) on a cluster": -0.89, "HSE06-D3(BJ)": -1.0, "rev-vdW-DF2": -1.0, "RPBE": -0.44, "ωB97M-V on a cluster": -0.9}, "agreement": "The slab's 3 methods with dispersion agree on the sign, and span 0.03 eV, or 3% of r²SCAN+rVV10's value. RPBE, without dispersion, has the same sign as r²SCAN+rVV10.", "zero_point_term_to_add_eV": {"r²SCAN+rVV10": 0.16}}, {"quantity": "reaction energy", "definition": "The energy of the products apart less that of the reactants apart. It's negative where the step releases energy. The surface after was relaxed from this path's end, and may not be in its lowest form.", "eV": {"r²SCAN+rVV10": -1.6, "CCSD(T) on a cluster": -1.55, "HSE06-D3(BJ)": -1.37, "rev-vdW-DF2": -1.44, "RPBE": -1.47, "ωB97M-V on a cluster": -1.6}, "agreement": "The slab's 3 methods with dispersion agree on the sign, and span 0.23 eV, or 14% of r²SCAN+rVV10's value. RPBE, without dispersion, has the same sign as r²SCAN+rVV10.", "zero_point_term_to_add_eV": {"r²SCAN+rVV10": -0.02}}, {"quantity": "reaction energy to the lowest product found", "definition": "The same equation's energy, to the lowest product of a separate search over sites and conformers, which a learned potential proposed and DFT relaxed. No path to that product was calculated. This case's series take this value. Its route or site: by a relay. In it Si46 is bonded to H93, Si39, Si28 and Si37; Si49 is bonded to O89, O86, O84 and Si58; O89 is bonded to H91 and Si49; H93 is bonded to Si46.", "eV": {"r²SCAN+rVV10": -1.65, "HSE06-D3(BJ)": -1.42, "rev-vdW-DF2": -1.5, "RPBE": -1.52}, "agreement": "The slab's 3 methods with dispersion agree on the sign, and span 0.23 eV, or 14% of r²SCAN+rVV10's value. RPBE, without dispersion, has the same sign as r²SCAN+rVV10."}, {"quantity": "reaction energy before anything leaves", "definition": "The energy of the path's end less that of the reactants apart.", "eV": {"r²SCAN+rVV10": -1.72, "CCSD(T) on a cluster": -1.63, "HSE06-D3(BJ)": -1.47, "rev-vdW-DF2": -1.56, "RPBE": -1.18, "ωB97M-V on a cluster": -1.71}, "agreement": "The slab's 3 methods with dispersion agree on the sign, and span 0.25 eV, or 15% of r²SCAN+rVV10's value. RPBE, without dispersion, has the same sign as r²SCAN+rVV10.", "zero_point_term_to_add_eV": {"r²SCAN+rVV10": 0.06}}, {"quantity": "desorption energy of what leaves", "definition": "The energy of the products apart less that of the path's end. It includes the surface's relaxation afterwards, and no barrier to it was searched for.", "eV": {"r²SCAN+rVV10": 0.12, "CCSD(T) on a cluster": 0.08, "HSE06-D3(BJ)": 0.1, "rev-vdW-DF2": 0.12, "RPBE": -0.29, "ωB97M-V on a cluster": 0.11}, "agreement": "The slab's 3 methods with dispersion agree on the sign, and span 0.02 eV, or 17% of r²SCAN+rVV10's value. RPBE, without dispersion, has the opposite sign to r²SCAN+rVV10.", "zero_point_term_to_add_eV": {"r²SCAN+rVV10": -0.08}}], "notes": ["Where two minima follow each other on the path, the saddle between them wasn't located. They can differ in conformation or in bonding.", "No rate is given, since the barrier or the vibrations that were calculated don't support one."], "states": {"about": "All of these are r²SCAN+rVV10's, unless a key names another method. An atom's number is its place in the cell, and a bonded neighbour is any atom within about 1.3 times the sum of the covalent radii, which at a saddle can be a mere contact. Energies count from the surface before the step, with any arriving gas far away. An imaginary wavenumber is from DFT's curvature along a direction that the optimiser's model gave, so its size is roughly a lower limit. Stiff vibrations are the harmonic ones above 1300 cm⁻¹, of the atoms around the reacting bonds alone. A slab's gap and edges are those of the whole thin slab at its k-points, surface states and underside included, so they aren't the material's own. Those points omit Γ, so they can overstate even the slab's gap, and serve only to compare states. Where a molecule has no bound empty level, its LUMO is a state of its box. The dipole is the whole cell's, and is positive where its positive end is on top. Bader's charges are left out where their basins were doubtful, and on a slab with covalent bonds between like atoms, where their signs can mislead. Hirshfeld's are on another scale, and are usually several times smaller. ", "in_order": [{"state": "the surface before the step", "is": "a minimum", "lengths_Å": {"Si49–Si46": 2.41}, "stiff_vibrations_per_cm": [2143, 3754, 3783], "bonded_neighbours_Å": {"Si46": "Si39 2.35, Si37 2.36, Si28 2.39, Si49 2.41", "Si49": "O84 1.66, O86 1.67, Si58 2.37, Si46 2.41"}, "hirshfeld_charges_e": {"Si46": 0.0, "Si49": 0.29}, "gap_eV": {"r²SCAN+rVV10": 2.04, "HSE06-D3(BJ)": 2.48}, "band_edges_from_the_vacuum_eV": {"r²SCAN+rVV10": {"highest_filled": -5.18, "lowest_empty": -3.14}, "HSE06-D3(BJ)": {"highest_filled": -5.43, "lowest_empty": -2.95}}, "dipole_e_Å": 0.07}, {"state": "the first arriving gas", "is": "a molecule of H₂O", "lengths_Å": {"O89–H90": 0.96}, "stiff_vibrations_per_cm": [1629, 3778, 3882], "bonded_neighbours_Å": {"O89": "H90 0.96, H91 0.96", "H90": "O89 0.96"}, "hirshfeld_charges_e": {"O89": -0.31, "H90": 0.15}, "homo_lumo_gap_eV": {"r²SCAN+rVV10": 7.19, "HSE06-D3(BJ)": 7.95}}, {"state": "the second arriving gas", "is": "a molecule of NH₃", "lengths_Å": {"N92–H93": 1.01}, "stiff_vibrations_per_cm": [1663, 1665, 3449, 3570, 3574], "bonded_neighbours_Å": {"N92": "H94 1.01, H93 1.01, H95 1.01", "H93": "N92 1.01"}, "hirshfeld_charges_e": {"N92": -0.3, "H93": 0.1}, "homo_lumo_gap_eV": {"r²SCAN+rVV10": 6.21, "HSE06-D3(BJ)": 6.75}}, {"state": "the adsorbed complex", "is": "a minimum off the path, the lowest that was found with the gas whole, which may lie at another site", "energy_eV": -1.03, "lengths_Å": {"N92–H90": 1.71, "O89–H90": 1.01, "N92–H93": 1.02, "O89–H88": 1.58, "H93–O84": 2.15}, "bonded_neighbours_Å": {"O84": "H85 0.96, Si49 1.67", "H88": "O86 1.01", "O89": "H91 0.96, H90 1.01", "H90": "O89 1.01", "N92": "H94 1.01, H95 1.01, H93 1.02", "H93": "N92 1.02"}, "hirshfeld_charges_e": {"O84": -0.27, "H88": 0.11, "O89": -0.25, "H90": 0.1, "N92": -0.22, "H93": 0.09}, "gap_eV": {"r²SCAN+rVV10": 2.02, "HSE06-D3(BJ)": 2.46}, "dipole_e_Å": 0.21}, {"state": "the path's start", "is": "a minimum", "energy_eV": -0.9, "lengths_Å": {"Si49–O89": 3.82, "N92–H90": 1.8, "Si46–H93": 7.57, "O89–H90": 0.99, "N92–H93": 1.01, "Si49–Si46": 2.41}}, {"state": "saddle 1", "is": "a saddle", "energy_eV": -0.51, "lengths_Å": {"Si49–O89": 2.29, "N92–H90": 1.71, "Si46–H93": 6.88, "O89–H90": 1.01, "N92–H93": 1.01, "Si49–Si46": 2.51}, "angles_deg": {"H90–O89–Si49": 114, "Si46–Si49–O89": 167, "O89–H90–N92": 173, "H93–N92–H90": 118, "N92–H93–Si46": 38, "Si49–Si46–H93": 28}, "bonded_neighbours_Å": {"Si46": "Si39 2.36, Si37 2.37, Si28 2.39, Si49 2.51", "Si49": "O84 1.66, O86 1.68, Si58 2.40, Si46 2.51", "O89": "H91 0.96, H90 1.01", "H90": "O89 1.01", "N92": "H93 1.01, H94 1.01, H95 1.02", "H93": "N92 1.01"}, "hirshfeld_charges_e": {"Si46": -0.02, "Si49": 0.3, "O89": -0.23, "H90": 0.1, "N92": -0.21, "H93": 0.12}, "gap_eV": {"r²SCAN+rVV10": 2.0, "HSE06-D3(BJ)": 2.44}, "dipole_e_Å": 0.46}, {"state": "intermediate 1", "is": "a minimum", "energy_eV": -0.56, "lengths_Å": {"Si49–O89": 1.93, "N92–H90": 1.51, "Si46–H93": 6.7, "O89–H90": 1.07, "N92–H93": 1.01, "Si49–Si46": 2.68}}, {"state": "intermediate 2", "is": "a minimum", "energy_eV": -1.21, "lengths_Å": {"Si49–O89": 1.64, "N92–H90": 1.04, "Si46–H93": 2.23, "O89–H90": 4.18, "N92–H93": 1.09, "Si49–Si46": 5.22}, "bonded_neighbours_Å": {"Si46": "Si39 2.35, Si28 2.36, Si37 2.36", "Si49": "O89 1.64, O84 1.65, O86 1.66, Si58 2.35", "O89": "H91 0.96, Si49 1.64", "H90": "N92 1.04", "N92": "H94 1.02, H95 1.02, H90 1.04, H93 1.09", "H93": "N92 1.09"}, "hirshfeld_charges_e": {"Si46": -0.1, "Si49": 0.42, "O89": -0.3, "H90": 0.12, "N92": -0.07, "H93": 0.08}, "gap_eV": {"r²SCAN+rVV10": 1.82, "HSE06-D3(BJ)": 2.24}, "dipole_e_Å": 0.6}, {"state": "saddle 2", "is": "a saddle", "energy_eV": -1.09, "lengths_Å": {"Si49–O89": 1.64, "N92–H90": 1.02, "Si46–H93": 1.82, "O89–H90": 4.34, "N92–H93": 1.36, "Si49–Si46": 5.36}, "angles_deg": {"H90–O89–Si49": 18, "Si46–Si49–O89": 150, "O89–H90–N92": 127, "H93–N92–H90": 112, "N92–H93–Si46": 164, "Si49–Si46–H93": 30}, "imaginary_wavenumber_per_cm": 1043, "bonded_neighbours_Å": {"Si46": "H93 1.82, Si39 2.35, Si37 2.35, Si28 2.36", "Si49": "O89 1.64, O84 1.64, O86 1.65, Si58 2.35", "O89": "H91 0.96, Si49 1.64", "H90": "N92 1.02", "N92": "H95 1.02, H94 1.02, H90 1.02, H93 1.36", "H93": "N92 1.36, Si46 1.82"}, "hirshfeld_charges_e": {"Si46": -0.05, "Si49": 0.43, "O89": -0.3, "H90": 0.11, "N92": -0.13, "H93": 0.02}, "gap_eV": {"r²SCAN+rVV10": 2.02, "HSE06-D3(BJ)": 2.46}, "dipole_e_Å": 0.39}, {"state": "the path's end", "is": "a minimum", "energy_eV": -1.72, "lengths_Å": {"Si49–O89": 1.64, "N92–H90": 1.02, "Si46–H93": 1.49, "O89–H90": 4.55, "N92–H93": 2.76, "Si49–Si46": 5.7}, "bonded_neighbours_Å": {"Si46": "H93 1.49, Si39 2.34, Si28 2.34, Si37 2.35", "Si49": "O86 1.64, O84 1.64, O89 1.64, Si58 2.36", "O89": "H91 0.96, Si49 1.64", "H90": "N92 1.02", "N92": "H95 1.01, H94 1.02, H90 1.02", "H93": "Si46 1.49"}, "hirshfeld_charges_e": {"Si46": 0.06, "Si49": 0.44, "O89": -0.3, "H90": 0.08, "N92": -0.27, "H93": -0.07}, "gap_eV": {"r²SCAN+rVV10": 2.12, "HSE06-D3(BJ)": 2.56}, "dipole_e_Å": 0.12}, {"state": "the surface after the step", "is": "a minimum", "lengths_Å": {"Si49–O89": 1.64, "Si46–H93": 1.49, "Si49–Si46": 4.84}, "stiff_vibrations_per_cm": [2135, 2179, 3820, 3823, 3830], "bonded_neighbours_Å": {"Si46": "H93 1.49, Si39 2.34, Si28 2.34, Si37 2.35", "Si49": "O86 1.64, O89 1.64, O84 1.64, Si58 2.35", "O89": "H91 0.96, Si49 1.64", "H93": "Si46 1.49"}, "hirshfeld_charges_e": {"Si46": 0.06, "Si49": 0.43, "O89": -0.29, "H93": -0.07}, "gap_eV": {"r²SCAN+rVV10": 2.11, "HSE06-D3(BJ)": 2.55}, "band_edges_from_the_vacuum_eV": {"r²SCAN+rVV10": {"highest_filled": -5.36, "lowest_empty": -3.24}, "HSE06-D3(BJ)": {"highest_filled": -5.62, "lowest_empty": -3.07}}, "dipole_e_Å": -0.03}, {"state": "the leaving gas", "is": "a molecule of NH₃", "lengths_Å": {"N92–H90": 1.01}, "stiff_vibrations_per_cm": [1661, 1662, 3443, 3564, 3565], "bonded_neighbours_Å": {"H90": "N92 1.01", "N92": "H95 1.01, H94 1.01, H90 1.01"}, "hirshfeld_charges_e": {"H90": 0.1, "N92": -0.3}, "homo_lumo_gap_eV": {"r²SCAN+rVV10": 6.21, "HSE06-D3(BJ)": 6.76}}]}, "structures": {"about": "Positions in Å of the reacting groups and the atoms that hold them, with the vacuum along +z. The minima and saddles are r²SCAN+rVV10's. The slab is periodic in its plane, so two bonded atoms may be printed a cell apart.", "the path's start": "Si28 5.77 4.05 11.15; Si37 3.88 1.35 13.00; Si39 7.73 1.30 13.00; Si46 5.83 2.68 13.11; Si49 6.16 3.68 15.28; Si58 7.72 5.43 14.93; O84 7.00 2.67 16.30; O86 4.80 3.81 16.20; O89 4.40 2.63 18.51; H90 3.86 3.42 18.77; H91 5.20 2.65 19.05; N92 2.85 4.90 18.61; H93 2.65 5.56 19.34; H94 3.35 5.40 17.88; H95 1.96 4.62 18.20", "saddle 1": "Si28 5.77 4.04 11.14; Si37 3.91 1.39 13.01; Si39 7.68 1.34 13.02; Si46 5.82 2.79 13.17; Si49 6.10 3.78 15.46; Si58 7.72 5.45 14.91; O84 7.01 2.65 16.27; O86 4.61 3.28 16.07; O89 6.03 5.04 17.37; H90 5.12 5.08 17.80; H91 6.34 5.95 17.29; N92 3.52 4.96 18.40; H93 3.39 4.61 19.34; H94 2.90 5.76 18.29; H95 3.21 4.24 17.75", "saddle 2": "Si28 5.76 4.05 11.12; Si37 3.91 1.37 12.92; Si39 7.65 1.36 12.92; Si46 5.79 2.78 13.11; Si49 7.19 5.91 17.23; Si58 8.13 5.79 15.08; O84 8.02 4.71 17.99; O86 5.62 5.59 17.59; O89 7.50 7.40 17.84; H90 5.49 3.71 16.75; H91 8.23 7.88 17.45; N92 5.90 2.92 16.25; H93 5.86 3.08 14.90; H94 6.86 2.80 16.56; H95 5.37 2.07 16.45", "the path's end": "Si28 5.76 4.08 11.03; Si37 3.85 1.35 12.94; Si39 7.70 1.34 12.94; Si46 5.78 2.68 12.91; Si49 7.22 6.05 17.28; Si58 8.12 5.79 15.12; O84 8.08 4.92 18.11; O86 5.66 5.83 17.71; O89 7.58 7.58 17.75; H90 5.51 3.56 17.28; H91 8.35 7.99 17.33; N92 6.11 2.90 16.81; H93 5.82 3.52 14.14; H94 6.96 2.84 17.37; H95 5.66 1.99 16.85"}, "notes_on_the_results": {"doubts": ["Si49–Si46 and O89–H90 parted between intermediate 1 and intermediate 2, where no saddle was located, so the saddles given are those of other parts of the step."]}, "run_times": ["relaxations with the learned potential PET-MAD and D3(BJ), 2 runs (85 to 88 atoms): 46 to 377 s each on 8 vCPUs (AMD EPYC).", "search for the lowest product with the learned potential PET-MAD and D3(BJ), 3 runs (88 to 95 atoms): 511 to 696 s each on 16 vCPUs (AMD EPYC).", "search for the step's paths with the learned potential PET-MAD and D3(BJ) (95 atoms): 6,517 s on 16 vCPUs (AMD EPYC).", "starts for a second search with the learned potential PET-MAD and D3(BJ) (95 atoms): 321 s on 8 vCPUs (AMD EPYC).", "searches for saddles and their ends with a learned potential, and not DFT (95 atoms): 211 s on one shared H100.", "single points on a second search's paths with the learned potential PET-MAD and D3(BJ) (95 atoms): 261 s on 4 vCPUs (Intel Xeon).", "first guesses at the step's saddles with the learned potential PET-MAD and D3(BJ) (91 atoms): 220 s on 16 vCPUs (Intel Xeon).", "relaxations with a learned potential, and not DFT (91 atoms): 74 s on one shared H100.", "checks of the proposed structures with the learned potential PET-MAD and D3(BJ) (91 atoms): 25 s on 8 vCPUs (AMD EPYC).", "search for adsorbed complexes with the learned potential PET-MAD and D3(BJ), 2 runs (95 atoms): 605 to 816 s each on 16 vCPUs (AMD EPYC).", "single points of a molecule or a capped cluster in HSE06-D3(BJ), ωB97M-V, r²SCAN+rVV10, in a triple-zeta basis, in PySCF, 10 runs (3 to 29 atoms): 8 to 380 s each on 8 vCPUs (AMD EPYC, Intel Xeon).", "CCSD(T) of a molecule or a capped cluster in a triple-zeta basis, with MP2 in a quadruple-zeta one, in PySCF, 7 runs (22 to 29 atoms): 398 to 3,611 s each on 16 vCPUs (AMD EPYC).", "CCSD(T) of a molecule or a capped cluster in a triple-zeta basis, with MP2 in a quadruple-zeta one, in PySCF, 3 runs (3 to 4 atoms): 6 to 10 s each on 8 vCPUs (AMD EPYC)."]}